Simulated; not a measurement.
{"formula": "Sc3I7Cl", "space_group": "Cm", "property": "magnetic ordering temperature, exchange couplings and magnons", "method": {"name": "r²SCAN linear response, with a classical Monte Carlo", "program": "The DFT code and UppASD 6.0.2"}, "notes": ["These values belong to the calculated collinear order, which may well not be the real one, and another order would have others.", "The spins are turned slightly, with all the electrons free to relax, and the energy is mapped on E = −Σ J e·e over pairs of unit vectors, so a positive J favours parallel spins.", "The Curie–Weiss temperature is much rougher than an ordering temperature, and can have the wrong sign where couplings compete.", "A coupling's neighbours are the number of such pairs that an atom of its first site has, on average.", "An element's sites are numbered as they come in the structure.", "The values leave out spin–orbit coupling.", "The remaining notes are on the crystal's structure and ground state.", "Without a U, r²SCAN+rVV10 can turn an insulating oxide or halide with moments into a metal.", "r²SCAN+rVV10 can give a metal moments that are too large, or that the real one lacks, and can choose the wrong order."], "caution": "Some of these results are doubtful; see the notes after them.", "structure": {"cell": {"a": 14.014, "b": 8.083, "c": 9.772, "beta": 135.81}, "sites": [["Sc", "2a", 0, 0, 0], ["Sc", "4b", 0.2427, 0.2442, 0.9973], ["I", "2a", 0.4524, 0, 0.2454], ["I", "2a", 0.54, 0, 0.7535], ["I", "2a", 0.9556, 0, 0.2533], ["I", "4b", 0.2047, 0.2506, 0.25], ["I", "4b", 0.2896, 0.2511, 0.7532], ["Cl", "2a", 0.0643, 0, 0.8041]], "relaxed_in": "r²SCAN+rVV10", "starting_structure": "a calculated one from the Alexandria database"}, "values": {"curie_temperature_K": null, "mean_field_temperature_K": 126, "curie_weiss_temperature_K": 126, "model_keeps_the_order": true, "magnon_bandwidth_meV": 134, "mean_spins_with_what_they_induce_μB": {"Sc1": 1.0}, "chief_couplings": [{"pair": "Sc1–Sc1", "distance_Å": 7.92, "neighbours": 4, "J_meV": 0.07}, {"pair": "Sc1–Sc1", "distance_Å": 8.09, "neighbours": 4, "J_meV": 8.1}, {"pair": "Sc1–Sc1", "distance_Å": 8.09, "neighbours": 2, "J_meV": -0.3}, {"pair": "Sc1–Sc1", "distance_Å": 14.01, "neighbours": 2, "J_meV": -1.5}, {"pair": "Sc1–Sc1", "distance_Å": 16.18, "neighbours": 4, "J_meV": 0.6}]}, "ground_state": {"method": "r²SCAN+rVV10", "program": "dft", "energy_above_hull_meV_per_atom": 29, "magnetic_order": "ferromagnetic", "kind_of_order_is_decided_in_this_method": false}, "notes_on_the_results": {"notes": ["No d or f shell in it has a moment of over 0.25 μB, so the model takes the atoms with the largest moments for its spins. Such moments needn't act as rigid spins, so its temperatures may be far off.", "An oxide or a halide without a gap is often a false metal, whose couplings can be far from the real crystal's.", "In this calculation it is a metal. The moment on Sc2 (0.27 μB) counts as induced, and not as a spin. Induced moments are by Hirshfeld's partitioning.", "All of one atom's couplings add up to: Sc1 +32.5 meV. The model fades them out between 12 and 24 Å, and each sum is of the faded ones, though the chief couplings are given whole.", "In the model this order is stable against every small turn, so no spiral, canting or other order lies lower.", "In a classical Monte Carlo (UppASD) it orders at 71 K, against 126 K in mean field. In one direction the order has next to no stiffness, so the Monte Carlo's figure depends much on the shape of the sample that was simulated, and isn't given as a value.", "The magnons are from linear spin-wave theory without anisotropy, and the stiffness D of ħω = Dq² is 297 meV Å², the geometric mean of three principal values that run from 21 to 1500. That is an exchange stiffness A of 0.31 pJ/m. But the long waves depend too much on distant couplings for that to be given as a value. The higher magnons would be broadened by the electrons' spin flips. The model holds these small moments at a fixed size, so its magnons may be far off.", "The response is on a k-mesh of 252 points, with a smearing of 0.1 eV.", "A metal's distant couplings converge slowly. In our test on 142 metals of up to 16 atoms, by the force theorem, a k-mesh 1.5 times as fine, with the couplings faded out by 36 Å, changed the mean-field temperature by a median 1%. It changed those stiffnesses and magnon speeds that we would give as values by a median 3%, and one in ten by over 14%, and it reversed the order's stability against small turns in 9 of the metals.", "The remaining notes are on the crystal's structure and ground state.", "The magnetic order is undecided, since the lowest states are too close to rank with confidence.", "The ground state's Fermi level lies about 0.3 eV above a gap of about 1.7 eV, with 1 electron between them for every 11 atoms."]}, "run_times": {"this_property": ["r²SCAN single point (11 atoms, 45 k-points, spin-polarised, light settings): 41 s on 4 vCPUs (Intel Xeon).", "r²SCAN single point with exchange couplings (11 atoms, 252 k-points, spin-polarised): 8.1 min on 16 vCPUs (Intel Xeon).", "UppASD, classical Heisenberg Monte Carlo temperature scan with the model's ground state and spin waves (1 spin and 74 couplings per cell, supercells of some thousands of spins): 2.1 min on 2 vCPUs (AMD EPYC).", "Together these used 2.3 vCPU-hours."]}}